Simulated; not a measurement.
{"material": "amorphous SiO₂/largely crystalline HfO₂ with an oxide layer of 50% Mg and 50% Sr, at 10.9×10¹⁴ cations/cm²", "family": "thinner and thicker dipole layers between amorphous silica and largely crystalline hafnia", "design": {"dopant": "Mg", "codopant": "Sr", "share": 50, "cations": 12}, "added_cations_1e14_per_cm2": {"Mg": 5.44, "Sr": 5.44}, "method": "Learned potentials made this structure. NEP89 quenched the two films, and PET-MAD relaxed them, and then, with every mass set to 25 u, melted the middle of the stack at 5000 K, held it at 3200 K for 4.5 ps, cooled it to 1400 K in 9 ps and then to 100 K, and relaxed it. r²SCAN at 500 eV (PAW, Γ point, dipole correction) then relaxed it for up to 12 steps, towards 0.12 eV/Å. Atoms tagged 0 stayed where the potentials put them, and those tagged 2 moved as one body. The undoped stacks' and crystalline oxides' values were calculated beforehand in the DFT code, with the same PAW files. A threshold shift is the vacuum step of a blank, which is the same stack with a layer of HfO₂, less this stack's. The blank's layer has as many cations as this one. What HSE06 adds to the blank is taken from a blank with eight. No cell was tested for whether bonds still join the silica to the hafnia.", "check_against_measurements": "At this dose the method failed its check. With La, Al and Y, mean shifts from the blank were 0.37 V off, where predicting no shift gives 0.29, though the three came out in the measured order. From the stack with no layer, which wasn't the check's zero, they were 0.20 V off. The measured values were interpolated or scaled from other doses, and the other elements and quantities are unchecked at this one. Measured with Mg alone, in other stacks: −0.2 V (Ritzenthaler et al., ICICDT 2015) and −0.5 V (Sato et al., VLSI Symposium 2008), both at unknown doses. Measured with Sr alone, in other stacks: the most negative of five caps of unknown dose (Kirsch et al., Applied Physics Letters, 2008), whose shifts were 0.25 to 0.6 V in size (Sivasubramani et al., VLSI Symposium 2007).", "limits": "There is no silicon channel, gate metal or fixed charge, and the layer was put at the interface by hand. The potentials have no explicit long-range electrostatics. PET-MAD's energies favour large dipoles more than r²SCAN's do, so it probably exaggerates differences between layers. The slab's free faces can set its gap. The melt's height is fixed by an assumed volume for each oxide, which the added thickness mostly repeats.", "note": "This is one small glass. Its step scatters from glass to glass by 0.6 to 1.2 V, depending on the layer, so only the mean of many is a prediction. A state's shares are as the DFT code divides it among the atoms, and another division would give other shares.", "zero_of_the_shifts": "The blank only adds HfO₂ to HfO₂, which should shift nothing, yet its vacuum step lies 0.41 ± 0.05 V from that of the stack with no layer, for an unknown cause. So the zero of these shifts is unsure by about that much, and those from the blank were mostly more negative than the measured ones.", "threshold_shift_of_all_cells_V": {"mean": -1.234, "standard_error": 0.091, "cells": 128, "mean_from_the_stack_with_no_layer": -0.824}, "r2SCAN": {"vacuum_step_hafnia_less_silica_eV": -0.315, "slab_gap_eV": 4.311, "highest_filled_state_shares": {"Si": 0.0, "O": 0.94, "Hf": 0.02, "Mg": 0.02, "Sr": 0.02}, "lowest_empty_state_shares": {"Si": 0.12, "O": 0.61, "Hf": 0.07, "Mg": 0.1, "Sr": 0.1}, "threshold_shift_V": -1.482, "largest_force_left_eV_per_angstrom": 0.647, "dopants": {"Mg": {"effective_coordination_number": 4.19, "oxygen_bond_angstrom": 2.029, "share_of_its_oxygens_on_Si": 0.42, "share_of_its_oxygens_on_Hf": 0.62}, "Sr": {"effective_coordination_number": 5.47, "oxygen_bond_angstrom": 2.52, "share_of_its_oxygens_on_Si": 0.61, "share_of_its_oxygens_on_Hf": 0.45}}, "Si_O_Si_bridges": 41, "oxygens_on_one_Si": 14, "O_O_bonds": 0}, "structure_from_the_learned_potentials": {"cell_angstrom": [10.5, 10.5, 30.0], "elements": "Si O Si O O O O Si Si Si O Si Si O O O O O Si O O O Si Si O O Si O O Si Si O Si O O O O O Si O O Si O O O O O Si Si O O O O Si Si O O O O O O Si Si O O O O Si O Si O O O Hf Hf O Hf Hf O Hf Hf O O O O O O O O O Hf Hf Hf O O O O O O O Hf Hf Hf Hf O O O O Hf O O O Hf O O Hf O O O O O Hf O O O O O Hf O O O O Hf O Hf Hf Hf Hf O O O O O Hf Mg O O Sr O Sr O O Mg O Sr Mg O Sr O O Mg Sr Mg Sr O O O Mg", "tags": "111110010000110110011101010101100001001110000101001011000001110010111011222111211211211111222111121211121212111112122212112122121112111112111221111111111111111111111111", "positions_angstrom": [[7.338, 6.947, 9.884], [10.292, 9.094, 12.559], [1.461, 4.223, 10.542], [6.542, 0.594, 15.061], [7.13, 0.731, 9.52], [4.228, 0.771, 6.04], [3.615, 0.023, 8.395], [10.38, 6.501, 10.167], [8.544, 1.323, 6.156], [1.654, 8.799, 6.66], [7.317, 7.693, 6.138], [6.32, 3.353, 6.192], [10.184, 6.466, 15.016], [9.347, 5.091, 14.851], [10.498, 6.438, 8.582], [6.784, 5.803, 10.902], [8.883, 7.035, 10.461], [3.289, 8.769, 6.491], [4.272, 9.977, 7.01], [6.798, 8.395, 10.456], [2.755, 0.753, 12.53], [0.437, 6.668, 13.479], [1.027, 1.058, 5.872], [6.176, 2.09, 9.232], [3.034, 5.487, 8.057], [4.795, 1.776, 9.928], [7.544, 6.204, 6.78], [0.919, 7.496, 10.934], [8.376, 9.32, 8.021], [6.271, 2.198, 15.046], [5.898, 4.428, 10.693], [3.107, 3.1, 7.166], [0.102, 6.146, 7.002], [7.594, 2.522, 5.608], [7.888, 10.376, 5.74], [0.105, 1.0, 12.217], [9.104, 5.886, 6.473], [1.35, 9.315, 8.202], [1.633, 1.375, 11.608], [9.637, 10.354, 10.069], [0.06, 5.029, 10.843], [2.081, 4.222, 7.702], [1.308, 1.248, 7.477], [0.946, 4.78, 6.694], [2.177, 1.953, 5.093], [1.644, 2.984, 11.555], [8.712, 1.345, 7.801], [6.76, 9.193, 11.918], [7.343, 9.203, 6.74], [6.665, 4.953, 6.2], [6.908, 3.245, 10.203], [1.139, 9.95, 5.613], [5.324, 9.831, 12.187], [3.732, 5.804, 9.479], [8.544, 0.18, 8.925], [5.803, 9.532, 7.132], [6.145, 2.661, 7.671], [0.892, 7.412, 6.352], [7.179, 6.339, 8.359], [9.109, 7.678, 14.872], [1.363, 3.641, 9.04], [9.583, 10.306, 11.692], [2.012, 0.276, 8.589], [4.918, 3.121, 5.355], [2.657, 5.289, 10.647], [10.025, 1.533, 5.511], [1.76, 0.663, 10.124], [0.965, 7.87, 12.54], [4.933, 4.72, 9.458], [3.613, 2.255, 5.866], [4.208, 7.274, 9.696], [8.008, 10.342, 12.066], [2.212, 9.527, 23.058], [9.218, 7.856, 24.188], [0.479, 5.419, 22.58], [0.483, 6.248, 20.687], [9.21, 2.501, 21.973], [7.948, 9.283, 14.858], [9.228, 4.429, 23.085], [2.139, 7.763, 20.488], [7.382, 0.054, 19.843], [7.469, 6.61, 24.316], [5.662, 1.548, 20.111], [7.481, 3.469, 21.659], [5.717, 1.463, 23.762], [2.189, 9.796, 19.115], [3.921, 8.749, 20.774], [7.419, 8.704, 20.757], [4.682, 2.564, 14.79], [5.511, 6.763, 18.548], [3.96, 0.128, 23.595], [7.461, 0.127, 23.606], [5.716, 7.864, 24.181], [4.281, 3.666, 17.886], [4.001, 3.488, 21.561], [2.101, 1.877, 20.031], [7.118, 0.805, 17.989], [3.971, 9.05, 24.898], [9.458, 1.941, 19.994], [9.219, 1.459, 23.778], [0.489, 0.281, 19.808], [5.678, 7.017, 16.299], [3.662, 5.487, 18.452], [3.979, 5.422, 22.578], [3.853, 0.909, 21.746], [2.218, 1.463, 23.76], [9.232, 9.861, 19.324], [2.208, 6.957, 22.381], [7.918, 5.429, 18.717], [7.57, 0.93, 21.744], [7.457, 6.152, 20.614], [7.031, 8.675, 16.454], [2.281, 2.507, 21.986], [5.729, 4.436, 23.075], [0.609, 1.609, 17.997], [0.458, 0.125, 23.605], [5.709, 6.956, 22.376], [3.969, 6.608, 24.319], [1.822, 4.473, 18.386], [0.464, 9.045, 24.906], [6.124, 5.846, 14.672], [5.646, 7.659, 20.349], [7.458, 9.048, 24.907], [2.153, 10.465, 15.267], [2.228, 4.433, 23.076], [0.469, 6.605, 24.325], [3.931, 6.078, 20.562], [7.484, 5.42, 22.578], [0.503, 3.552, 21.382], [0.674, 6.638, 16.239], [9.3, 7.012, 18.732], [5.718, 9.528, 23.046], [5.818, 2.493, 18.254], [0.507, 8.905, 20.826], [0.534, 3.228, 19.226], [9.29, 7.854, 20.484], [5.735, 2.534, 21.991], [2.215, 7.859, 24.186], [5.648, 9.508, 19.209], [9.43, 0.071, 15.057], [0.472, 0.954, 21.791], [9.222, 6.952, 22.38], [9.212, 9.523, 23.061], [3.954, 0.13, 19.767], [0.462, 6.025, 18.136], [4.355, 0.84, 17.837], [2.188, 7.021, 18.664], [3.555, 9.155, 10.744], [7.286, 5.827, 16.932], [8.078, 6.052, 12.981], [7.157, 8.279, 13.178], [2.367, 8.5, 12.936], [5.2, 4.355, 13.941], [7.005, 3.193, 13.98], [9.022, 1.595, 16.885], [7.582, 4.579, 15.519], [4.562, 8.767, 15.699], [5.074, 1.735, 12.236], [5.138, 4.171, 12.063], [9.611, 4.357, 18.328], [3.558, 9.655, 14.145], [2.352, 8.434, 16.735], [5.721, 10.08, 16.972], [2.742, 2.039, 16.601], [3.864, 6.216, 16.614], [6.876, 3.818, 19.13], [6.848, 2.893, 16.432], [0.624, 10.492, 14.166]]}, "structure_after_r2SCAN": {"cell_angstrom": [10.5, 10.5, 30.0], "elements": "Si O Si O O O O Si Si Si O Si Si O O O O O Si O O O Si Si O O Si O O Si Si O Si O O O O O Si O O Si O O O O O Si Si O O O O Si Si O O O O O O Si Si O O O O Si O Si O O O Hf Hf O Hf Hf O Hf Hf O O O O O O O O O Hf Hf Hf O O O O O O O Hf Hf Hf Hf O O O O Hf O O O Hf O O Hf O O O O O Hf O O O O O Hf O O O O Hf O Hf Hf Hf Hf O O O O O Hf Mg O O Sr O Sr O O Mg O Sr Mg O Sr O O Mg Sr Mg Sr O O O Mg", "tags": "111110010000110110011101010101100001001110000101001011000001110010111011222111211211211111222111121211121212111112122212112122121112111112111221111111111111111111111111", "positions_angstrom": [[7.355, 6.913, 9.911], [10.34, 8.886, 12.401], [1.374, 4.271, 10.534], [7.366, 0.019, 14.879], [7.136, 0.722, 9.521], [4.228, 0.771, 6.04], [3.615, 0.023, 8.395], [10.405, 6.586, 10.131], [8.544, 1.323, 6.156], [1.654, 8.799, 6.66], [7.317, 7.693, 6.138], [6.32, 3.353, 6.192], [11.015, 6.0, 14.69], [10.254, 4.594, 14.461], [10.498, 6.438, 8.582], [6.927, 5.728, 10.942], [8.914, 7.131, 10.398], [3.289, 8.769, 6.491], [4.272, 9.977, 7.01], [6.748, 8.318, 10.558], [2.758, 0.988, 12.611], [1.074, 6.494, 13.136], [1.027, 1.058, 5.872], [6.164, 2.072, 9.251], [3.034, 5.487, 8.057], [4.823, 1.644, 9.981], [7.544, 6.204, 6.78], [1.046, 7.556, 10.713], [8.376, 9.32, 8.021], [7.151, 1.651, 14.85], [5.936, 4.414, 10.862], [3.107, 3.1, 7.166], [0.102, 6.146, 7.002], [7.594, 2.522, 5.608], [7.888, 10.376, 5.74], [0.173, 0.909, 12.124], [9.104, 5.886, 6.473], [1.35, 9.315, 8.202], [1.64, 1.437, 11.59], [9.686, 10.324, 9.999], [-0.009, 5.112, 10.848], [2.081, 4.222, 7.702], [1.308, 1.248, 7.477], [0.946, 4.78, 6.694], [2.177, 1.953, 5.093], [1.502, 3.034, 11.521], [8.712, 1.345, 7.801], [7.031, 8.978, 12.094], [7.343, 9.203, 6.74], [6.665, 4.953, 6.2], [6.86, 3.222, 10.224], [1.139, 9.95, 5.613], [5.593, 9.556, 12.582], [3.68, 5.841, 9.522], [8.544, 0.18, 8.925], [5.803, 9.532, 7.132], [6.145, 2.661, 7.671], [0.892, 7.412, 6.352], [7.179, 6.339, 8.359], [9.861, 7.15, 14.723], [1.316, 3.681, 9.027], [9.714, 10.204, 11.629], [2.012, 0.276, 8.589], [4.918, 3.121, 5.355], [2.581, 5.316, 10.645], [10.025, 1.533, 5.511], [1.855, 0.686, 10.128], [1.19, 7.869, 12.314], [4.879, 4.763, 9.708], [3.613, 2.255, 5.866], [4.121, 7.333, 9.672], [8.143, 10.222, 12.024], [3.351, 8.754, 22.881], [10.357, 7.082, 24.012], [1.618, 4.646, 22.403], [1.648, 5.424, 20.508], [10.344, 1.738, 21.816], [8.915, 8.872, 14.737], [10.366, 3.656, 22.909], [3.204, 6.943, 20.284], [8.454, -0.716, 19.677], [8.608, 5.837, 24.139], [6.807, 0.825, 19.964], [8.611, 2.704, 21.483], [6.855, 0.69, 23.586], [3.261, 9.092, 18.933], [4.962, 8.014, 20.607], [8.48, 7.904, 20.54], [5.546, 2.07, 14.816], [6.429, 6.16, 18.324], [5.098, -0.646, 23.418], [8.599, -0.646, 23.43], [6.854, 7.09, 24.005], [5.47, 2.979, 18.017], [5.142, 2.735, 21.409], [3.27, 1.16, 19.864], [8.23, 0.065, 17.818], [5.11, 8.276, 24.722], [10.631, 1.231, 19.828], [10.358, 0.686, 23.602], [1.56, -0.464, 19.651], [6.774, 6.399, 16.234], [4.747, 4.782, 18.195], [5.118, 4.649, 22.402], [4.995, 0.175, 21.588], [3.357, 0.69, 23.584], [10.316, 9.099, 19.208], [3.346, 6.183, 22.205], [9.162, 4.628, 18.521], [8.726, 0.15, 21.565], [8.634, 5.329, 20.39], [8.014, 8.102, 16.291], [3.421, 1.755, 21.843], [6.868, 3.663, 22.899], [1.72, 0.874, 17.873], [1.597, -0.648, 23.429], [6.848, 6.182, 22.199], [5.107, 5.835, 24.142], [2.958, 3.689, 18.052], [1.603, 8.272, 24.73], [7.195, 5.361, 14.548], [6.65, 6.948, 20.181], [8.597, 8.275, 24.73], [3.302, 9.987, 15.209], [3.367, 3.66, 22.9], [1.608, 5.831, 24.148], [5.034, 5.337, 20.362], [8.623, 4.646, 22.401], [1.644, 2.796, 21.227], [1.616, 6.067, 15.852], [10.507, 6.235, 18.537], [6.856, 8.755, 22.87], [6.987, 1.768, 18.118], [1.613, 8.104, 20.632], [1.714, 2.504, 19.086], [10.375, 7.081, 20.289], [6.863, 1.772, 21.847], [3.354, 7.086, 24.01], [6.692, 8.806, 19.066], [10.509, -0.458, 14.978], [1.61, 0.187, 21.618], [10.36, 6.179, 22.204], [10.351, 8.75, 22.884], [4.996, -0.552, 19.616], [1.59, 5.244, 17.692], [5.439, 0.205, 17.736], [3.246, 6.285, 18.382], [3.963, 9.346, 10.735], [8.337, 5.094, 16.838], [8.737, 5.707, 12.75], [7.712, 7.986, 13.164], [2.457, 8.727, 12.721], [5.792, 4.082, 14.29], [7.75, 2.651, 13.727], [10.09, 1.139, 16.843], [8.561, 3.983, 15.228], [5.452, 8.042, 15.84], [5.238, 1.626, 12.336], [5.393, 4.076, 12.323], [10.832, 3.582, 18.004], [4.827, 9.168, 14.363], [3.094, 8.003, 16.653], [6.711, 9.392, 16.956], [3.815, 1.493, 16.581], [5.096, 5.158, 16.256], [8.325, 2.897, 18.845], [7.858, 2.263, 16.212], [1.822, 10.271, 14.012]]}, "run_times": ["melt and quench of 2 cells with the learned potential PET-MAD, 64 runs (168 atoms): 3,238 to 5,884 s each on 4 vCPUs (AMD EPYC, Intel Xeon).", "r²SCAN relaxation, 128 runs (168 atoms): 125 to 979 s each on 16 vCPUs (AMD EPYC, Intel Xeon).", "HSE06 single point, 4 runs (168 atoms): 448 to 914 s each on 16 vCPUs (AMD EPYC, Intel Xeon)."]}